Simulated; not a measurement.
{"formula": "ZnSiAs2", "space_group": "I-42d", "property": "point defect", "of": {"defect": "C on As's site"}, "method": {"name": "r²SCAN supercell at one k-point, searched from several starting structures in PBEsol, corrected for its size, and set against HSE06's band edges", "program": "VASP 6.6.1, with our DFT code for the band edges and the permittivity, and pydefect 0.10.1 for the correction", "known_error": "Twenty-four acceptors' levels were 0.26 eV from measured ones on average, and mostly too deep; formation energies were 0.5 eV off for Schottky and Frenkel pairs, nearly all in halides, and a like calculation of neutral oxygen vacancies was 0.8 eV off."}, "notes": ["Charges from +1 to −1 were calculated, in a supercell of 48 atoms whose images lie 10.4 Å apart. There, at one mean-value k-point, away from Γ, VASP relaxed seven defect structures with PBEsol, and then, with r²SCAN, the best at each charge that the defect held. A relaxation stops, often at its first step in the second functional, once it is predicted to gain under 4 meV more in the first or 8 meV in the second, and that gain is counted. One that runs out of steps may have up to 50 meV left. The size correction (after Kumagai and Oba) uses a static permittivity of 12.6.", "Only the nearest neighbours are listed, so longer bonds may be left out.", "The remaining notes are on the crystal's structure and ground state.", "The gap in r²SCAN is typically 20 to 30% too narrow, by our tests."], "caution": "Some of these results are doubtful; see the notes after them.", "values": {"host_band_gap_eV": 1.77, "stable_charges": [0, -1], "transition_levels": [{"charges": "0/-1", "above_valence_band_eV": 0.03, "below_conduction_band_eV": 1.74, "kind": "shallow acceptor"}], "formation_energy_with_fermi_level_at_valence_band_top_eV": {"0": 2.46, "-1": 2.49}, "formation_energy_with_fermi_level_in_mid_gap_eV": 1.6, "growth_for_these_energies": {"favours_the_defect": "most", "chemical_potentials_from_elements_at_0_K_eV": {"C": -0.15, "As": -0.23}, "in_equilibrium_with": ["solid Zn₃As₂ from the Materials Project", "solid ZnAs₂ from the Materials Project", "solid SiC from the Materials Project"]}}, "structure": {"cell": {"a": 5.606, "c": 10.926}, "sites": [["Zn", "4a", 0, 0, 0], ["Si", "4b", 0, 0, 0.5], ["As", "8d", 0.2628, 0.25, 0.125]], "relaxed_in": "r²SCAN", "starting_structure": "a calculated one from the Materials Project"}, "ground_state": {"method": "r²SCAN", "program": "our DFT code", "energy_above_hull_meV_per_atom": 0, "magnetic_order": "none"}, "notes_on_the_results": {"notes": ["Aligned by the mean electrostatic potential, HSE06's valence-band top lies 0.22 eV below r²SCAN's, and its conduction-band bottom 0.12 eV above r²SCAN's, whose gap is 1.43 eV with the supercell's settings. Unless it is said below, a deep level stays put while those edges move, so its depth changes by that edge's shift.", "The level (0/−1) is shallow: no deeper state of its hole was found by a search that began in PBEsol, and a hydrogen-like model with a calculated band mass of 0.35 free-electron masses binds it by roughly 0.03 eV.", "At a charge of −1, it has 2 Si at 1.88 Å and 2 Zn at 2.10 Å, where As had 2 Si at 2.37 Å and 2 Zn at 2.45 Å.", "With the Fermi level at the valence-band top, the formation energy is 4.23 eV at a charge of +1. By these runs that charge is never stable, and in a larger cell the defect may not keep it."]}, "run_times": {"this_property": ["Our DFT code, r²SCAN single point (8 atoms, 75 k-points): 4 s on 4 vCPUs (AMD EPYC).", "Our DFT code, HSE06 single point with band energies (8 atoms, 5×5×5 k-mesh, bands at 3 k-points): 44 s on 16 vCPUs (AMD EPYC).", "Our DFT code, r²SCAN single point with band energies (8 atoms, 5×5×5 k-mesh, bands at 4 k-points): 4 s on 4 vCPUs (AMD EPYC).", "Our DFT code, r²SCAN DFPT Γ-point phonons, permittivity and Born charges with their ground state (8 atoms, 147 k-points, 9×9×9 k-mesh for the density and further k-points of its own for the field's response): 49 s on 16 vCPUs (AMD EPYC).", "pydefect, finite-size charge corrections, 6 runs: 1 to 2 s each on 4 vCPUs (AMD EPYC), summing to 11 s.", "Its runs, timed or not, include those on the perfect crystal, and any on an element, but not those behind its hull of competing phases."]}}